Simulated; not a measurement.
{"formula": "TlNpH2Br8", "space_group": "P-1", "property": "effective masses", "method": {"name": "r²SCAN+rVV10 without spin–orbit coupling or phonons, as the bare bands' conductivity masses, averaged over each edge's carriers at 300 K", "program": "The DFT code and BoltzTraP2 26.3.1"}, "notes": ["A carrier's mass is the harmonic mean over directions.", "The distance to the next band is the least at one k-point, among the states within 0.1 eV of the edge.", "The moments are held in their order, which a real crystal may have lost at 300 K. Another order, even of nearly the same energy, can halve or double a heavy mass.", "Values are capped at 50 mₑ. A heavier mass is only rough, and the interpolation's noise can make it far too light.", "In reality an actinide's 5f bands are much changed by spin–orbit coupling and by correlation, which are left out, so the figures for any edge that is made of them are only a rough guide.", "The remaining notes are on the crystal's structure and ground state.", "A partly filled 5f shell has several states in r²SCAN, and a calculation can end in one that is up to 0.1 eV per atom above the lowest, with another gap and another ranking of the magnetic orders.", "The ground state's moments on neptunium are the spins alone, without the orbital moments that spin–orbit coupling brings. The real moments on neptunium, and their order, may be quite different, or they may vanish.", "r²SCAN puts the filled 5f levels of neptunium too high and the empty ones too low, so the real gap may be much wider than r²SCAN's, as it was by 1.5 to 2 eV in our tests of three dioxides.", "With spin–orbit coupling a gap in r²SCAN+rVV10 is usually too narrow, so it needn't be nearer the real one than the gap without.", "r²SCAN+rVV10 can choose the wrong magnetic order, or give one to a crystal that really has none."], "caution": "Some of these results are doubtful; see the notes after them.", "values": {"electron_mass_mₑ": 24, "electron_masses_by_direction_mₑ": {"at 12° from b": 14, "at 2° from [111]": 22, "at 22° from [10−1]": "over 50"}, "electron_density_of_states_mass_mₑ": 13, "effective_density_of_conduction_states_at_300_K_per_cm3": 1.1e+21, "distance_to_the_next_conduction_band_of_its_spin_eV": 0.02, "hole_mass_mₑ": 18, "hole_masses_by_direction_mₑ": {"at 7° from b": 7.6, "at 17° from [111]": 43, "at 25° from [10−1]": "over 50"}, "hole_density_of_states_mass_mₑ": 9.0, "effective_density_of_valence_states_at_300_K_per_cm3": 6.8e+20, "distance_to_the_next_valence_band_of_its_spin_eV": 0.12}, "structure": {"cell": {"a": 6.671, "b": 7.2, "c": 9.08, "alpha": 106.38, "beta": 86.58, "gamma": 115.2}, "sites": [["Tl", "1a", 0, 0, 0], ["Np", "1b", 0, 0, 0.5], ["H", "2i", 0.4523, 0.5558, 0.7783], ["Br", "2i", 0.0985, 0.7769, 0.2382], ["Br", "2i", 0.0244, 0.74, 0.6527], ["Br", "2i", 0.433, 0.2583, 0.5706], ["Br", "2i", 0.4513, 0.7138, 0.9184]], "relaxed_in": "r²SCAN+rVV10", "starting_structure": "a calculated one from the Alexandria database"}, "ground_state": {"method": "r²SCAN+rVV10", "program": "dft", "energy_above_hull_meV_per_atom": 45, "magnetic_order": "antiferromagnetic"}, "notes_on_the_results": {"notes": ["Electrons: 14.0 mₑ at 12° from b, 22.5 at 2° from [111] and 99 at 22° from [10−1], with a harmonic mean of 23.8. Their density-of-states mass, with all bands and valleys, is 12.7 mₑ. At the edge's own wavevector, the next band of its spin lies 0.06 eV higher. Among the states within 0.1 eV of the edge, that vertical distance falls to about 0.02 eV.", "Holes: 7.58 mₑ at 7° from b, 42.6 at 17° from [111] and 93 at 25° from [10−1], with a harmonic mean of 18.0. Their density-of-states mass, with all bands and valleys, is 9.05 mₑ. At the edge's own wavevector, the next band of its spin lies 0.15 eV lower. Among the states within 0.1 eV of the edge, that vertical distance falls to about 0.12 eV.", "The gap of these bands, 0.96 eV, is well under HSE06's, 1.70, so their edges may be other states than the real ones, or have other shapes.", "The magnetic cell is twice as large as the crystal's primitive cell. That folds the bands, so the next band can be the same one, brought from another wavevector.", "The remaining notes are on the crystal's structure and ground state.", "The crystal's relaxation moved far from the starting structure."], "on_the_method": {"known_error": "We have no test on magnets or on bands as narrow as its electrons' and holes', whose masses depend strongly on the functional, and whose real carriers often hop as small polarons."}}, "run_times": {"this_property": ["r²SCAN+rVV10 single point with band energies, 5 runs (24 atoms, 60 k-points, spin-polarised): from 2.8 min (bands at 79 k-points) to 7.3 min (bands at 320 k-points) on 16 vCPUs, summing to 24 min.", "BoltzTraP2, band interpolation and Boltzmann transport (24 atoms, 20 bands, 315 irreducible k-points): 6 s on 4 vCPUs (AMD EPYC).", "Together these used 6.3 vCPU-hours."]}}